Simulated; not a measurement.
{"formula": "ScTiRu2", "space_group": "P4/mmm", "property": "Mössbauer parameters", "of": {"nucleus": "99Ru"}, "method": {"name": "r²SCAN", "program": "dft", "known_error": "In our tests its isomer shifts missed 11 measured ones by 0.06 mm/s on average, of a range of 1.9."}, "notes": ["The parameters are for atoms at rest. Velocities are for the γ ray of 89.4 keV. The coupling is eQVzz, for the excited level's tabulated quadrupole moment Q of +231 mb (Stone, IAEA, INDC(NDS)-0833, 2021).", "The isomer shift is against Ru metal, from the density at the nucleus by a straight line that is fitted to the measured shifts of 11 sites. Four of those are complex ions, which we calculated in salts of our own choice. We haven't compared this nucleus's calculated couplings with measured ones."], "structure": {"cell": {"a": 4.423, "c": 3.118}, "sites": [["Sc", "1a", 0, 0, 0], ["Ti", "1c", 0.5, 0.5, 0], ["Ru", "2e", 0, 0.5, 0.5]], "relaxed_in": "r²SCAN", "starting_structure": "a calculated one from the Alexandria database"}, "values": {"sites": {"Ru": {"isomer_shift_mm_per_s": -0.05, "quadrupole_coupling_mm_per_s": -0.1, "Vzz_1e21_V_per_m2": -1.26, "asymmetry": 0.4, "Vzz_axis": "at right angles to c"}}}, "ground_state": {"method": "r²SCAN", "program": "dft", "energy_above_hull_meV_per_atom": 28, "magnetic_order": "none"}, "notes_on_the_results": {"notes": ["By Löwdin's projections, Ru's d orbitals hold 7.52 electrons, and dxy + dx²−y² − (dxz + dyz)/2 − dz² is +0.10, with z along the axis of Vzz. These counts move charge from anions to cations, so they compare only between sites with like neighbours, and to about 0.03 electron. A positive imbalance makes Vzz more positive, but uneven p orbitals, which aren't counted, often outweigh it.", "The remaining notes are on the crystal's structure and ground state.", "The crystal lies 28 meV per atom above another structure of this formula, one from OQMD in space group P4/mmm too but with its atoms arranged differently."]}, "run_times": {"this_property": ["r²SCAN single point with electric field gradients (4 atoms, 16,200 k-points): 8 s on 16 vCPUs (AMD EPYC).", "r²SCAN single point with electric field gradients (4 atoms, 6,084 k-points): 45 s on 4 vCPUs (Intel Xeon).", "r²SCAN single point (4 atoms, 3,388 k-points): 15 s on 4 vCPUs (AMD EPYC).", "Together these used 6.1 vCPU-minutes."]}}